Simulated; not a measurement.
{"material": "amorphous TiO₂ on InAlAs₂", "family": "amorphous insulators on silicon, germanium and other cubic channels", "design": {"channel": "InAlAs2", "host": "Ti", "guest": null, "share": 0.1, "nitrogen": 0}, "what": "one periodic stack of amorphous TiO₂ and InAlAs₂(001), with two interfaces", "formula": "Al24In24Ti48As40O108", "method": "A stack is periodic, with two abrupt interfaces on InAlAs₂(001), and has no native oxide, interlayer, hydrogen or fixed charge. Both of the channel's faces end in Al and In. The insulator has just enough extra anions to take the electrons of the faces' cut bonds. The channel is an unstrained, ordered cell of eight atoms, and not a random alloy. The insulator was melted and quenched between the faces by the learned potential PET-MAD, with every mass set to 25 u, under restraints that keep the channel whole, its back bonds free of anions, the anions apart and the film unpolarised. Then r²SCAN relaxed it for up to about eight steps at one k-point, with the channel's inner planes held, and lined up the two sides by the potentials at their atoms. The insulator's edges are medians over 6 cells of the glass alone, which PET-MAD quenched and r²SCAN relaxed. They are from PBE0 with 1/ε∞ of exact exchange, in one snapshot of PET-MAD's zero-point and 300 K vibrations. The channel's edges are HSE06's at r²SCAN's lattice, with the valence edge raised as spin–orbit coupling raises r²SCAN's. The code is our DFT code, but for the channel's lattice and spin–orbit shift and the glass's ε∞, which are VASP's.", "check_against_measurements": {"summary": "This method failed its check, against internal photoemission from one group on 12 channels and photoemission from seven groups on silicon. Between channels, a change in the insulator's conduction edge over the channel's valence edge was 0.68 eV off (root mean square), where 0.5 was allowed and predicting no change gives 0.70. A change of insulator was 0.69 eV off for electrons, against 0.64, and 0.87 for holes, against 0.92. Without silica, both were about twice as far off as predicting no change. Against internal photoemission, the conduction edges of insulators other than silica lay 0.5 eV too low on silicon, on average, and 0.5 eV too high on germanium. Barriers for holes were 0.7 eV too high on average, and Al₂O₃'s and HfO₂'s on silicon 0.9 to 2.3 eV too high. Nine of the alloy channels weren't compared, SiGe among them. The channel's gap, which the barrier for electrons subtracts, is unchecked, as are the density, the permittivity and the bonds.", "properties": {}}, "caveats": ["The potential feels no long-range field, and it sets where the ions near the interface end up, and so the interface's dipole. Melting eight pairs again in r²SCAN moved their mean barriers by up to 0.7 eV, and the standard errors leave that out.", "A stack has a gap if r²SCAN gives it over 0.3 eV at its one k-point. The others are averaged in, and the mean is unsound if they are the majority.", "By our own rule, a cell is partly crystallised if its cations' strongest Bragg peak is over half a perfect crystal's. Glassy ones have 0.15 to 0.4 of it, and some lie between.", "The hybrid's gaps of these glasses can miss those of real films by about 2 eV either way. Silica's is 9.9 eV against a measured 8.9 (Afanas'ev and Stesmans, 2000)."], "this_stack": {"electron_barrier_ev": 0.412, "hole_barrier_ev": 2.887, "r2scan_gap_at_one_k_point_ev": 1.143}, "mean_of_all_stacks": {"electron_barrier_ev": 0.323, "hole_barrier_ev": 2.976, "percent_with_a_gap": 100.0}, "partly_crystallised": false, "strongest_bragg_peak_of_the_cations": 0.187, "mean_atom_of_the_channel_faces": {"bonds_to_insulator_anions": 2.125, "bonds_to_insulator_cations": 0.25, "bonds_along_the_face": 0.0, "share_with_under_four_bonds": 0.0}, "largest_force_left_ev_angstrom": 0.123, "quench_ps": 14.1, "structure_from_learned_potential": {"lattice_angstrom": [[11.771, 0.0, 0.0], [0.0, 11.771, 0.0], [0.0, 0.0, 31.94]], "sites_fractional": [["Al", 0.0268, 0.0063, 0.4911], ["In", 0.2422, 0.2754, 0.4577], ["Al", 0.9911, 0.4994, 0.4517], ["In", 0.2263, 0.7249, 0.4613], ["Al", 0.519, 0.0073, 0.4604], ["In", 0.7783, 0.2688, 0.4476], ["Al", 0.4799, 0.4778, 0.4618], ["In", 0.7004, 0.7141, 0.4754], ["As", 0.1057, 0.3752, 0.4067], ["As", 0.3845, 0.1304, 0.4183], ["As", 0.1018, 0.8791, 0.424], ["As", 0.3844, 0.6211, 0.4161], ["As", 0.6077, 0.3723, 0.4134], ["As", 0.9044, 0.1163, 0.4149], ["As", 0.6146, 0.8629, 0.4156], ["As", 0.8674, 0.6362, 0.4176], ["Al", 0.9939, 0.2422, 0.3657], ["In", 0.2456, 0.996, 0.3735], ["Al", 0.9944, 0.7551, 0.3721], ["In", 0.2523, 0.5022, 0.3672], ["Al", 0.4959, 0.2459, 0.3682], ["In", 0.7522, 0.9986, 0.3717], ["Al", 0.4983, 0.7477, 0.369], ["In", 0.7486, 0.5025, 0.369], ["As", 0.1142, 0.125, 0.3225], ["As", 0.3858, 0.375, 0.3225], ["As", 0.1142, 0.625, 0.3225], ["As", 0.3858, 0.875, 0.3225], ["As", 0.6142, 0.125, 0.3225], ["As", 0.8858, 0.375, 0.3225], ["As", 0.6142, 0.625, 0.3225], ["As", 0.8858, 0.875, 0.3225], ["Al", 0.0, 0.0, 0.2764], ["In", 0.25, 0.25, 0.2764], ["Al", 0.0, 0.5, 0.2764], ["In", 0.25, 0.75, 0.2764], ["Al", 0.5, 0.0, 0.2764], ["In", 0.75, 0.25, 0.2764], ["Al", 0.5, 0.5, 0.2764], ["In", 0.75, 0.75, 0.2764], ["As", 0.1142, 0.375, 0.2303], ["As", 0.3858, 0.125, 0.2303], ["As", 0.1142, 0.875, 0.2303], ["As", 0.3858, 0.625, 0.2303], ["As", 0.6142, 0.375, 0.2303], ["As", 0.8858, 0.125, 0.2303], ["As", 0.6142, 0.875, 0.2303], ["As", 0.8858, 0.625, 0.2303], ["Al", 0.0, 0.25, 0.1843], ["In", 0.25, 0.0, 0.1843], ["Al", 0.0, 0.75, 0.1843], ["In", 0.25, 0.5, 0.1843], ["Al", 0.5, 0.25, 0.1843], ["In", 0.75, 0.0, 0.1843], ["Al", 0.5, 0.75, 0.1843], ["In", 0.75, 0.5, 0.1843], ["As", 0.1142, 0.125, 0.1382], ["As", 0.3858, 0.375, 0.1382], ["As", 0.1142, 0.625, 0.1382], ["As", 0.3858, 0.875, 0.1382], ["As", 0.6142, 0.125, 0.1382], ["As", 0.8858, 0.375, 0.1382], ["As", 0.6142, 0.625, 0.1382], ["As", 0.8858, 0.875, 0.1382], ["Al", 0.9936, 0.0053, 0.0913], ["In", 0.2499, 0.2429, 0.0916], ["Al", 0.0006, 0.4994, 0.0926], ["In", 0.2443, 0.7538, 0.0901], ["Al", 0.5009, 0.9998, 0.0921], ["In", 0.7502, 0.2511, 0.092], ["Al", 0.5023, 0.4971, 0.0945], ["In", 0.7446, 0.7627, 0.0886], ["As", 0.1029, 0.3622, 0.046], ["As", 0.3845, 0.1158, 0.0453], ["As", 0.1055, 0.8846, 0.0443], ["As", 0.3948, 0.6244, 0.0501], ["As", 0.6079, 0.3714, 0.0467], ["As", 0.8726, 0.1212, 0.0448], ["As", 0.5983, 0.8815, 0.0399], ["As", 0.8958, 0.6325, 0.0483], ["Al", 0.9691, 0.2558, 0.9967], ["In", 0.2714, 0.9673, 0.9981], ["Al", 0.0121, 0.7447, 0.9961], ["In", 0.279, 0.4622, 0.0172], ["Al", 0.4922, 0.243, 0.9984], ["In", 0.702, 0.0395, 0.9948], ["Al", 0.4898, 0.733, 0.9899], ["In", 0.7289, 0.5297, 0.013], ["Ti", 0.0936, 0.8241, 0.5712], ["O", 0.621, 0.9372, 0.8096], ["O", 0.6652, 0.317, 0.9255], ["O", 0.9042, 0.8817, 0.8605], ["O", 0.6513, 0.2375, 0.8505], ["O", 0.0406, 0.6656, 0.8666], ["Ti", 0.9143, 0.3627, 0.8416], ["O", 0.0806, 0.0212, 0.8017], ["O", 0.8536, 0.6209, 0.8054], ["Ti", 0.108, 0.6767, 0.7076], ["O", 0.8819, 0.0107, 0.5045], ["O", 0.0282, 0.1812, 0.9542], ["O", 0.3824, 0.5621, 0.7499], ["O", 0.4704, 0.8038, 0.8763], ["O", 0.6558, 0.7392, 0.8313], ["O", 0.2729, 0.2549, 0.567], ["Ti", 0.1164, 0.3257, 0.7912], ["Ti", 0.6203, 0.9188, 0.6038], ["O", 0.8269, 0.3255, 0.798], ["O", 0.4872, 0.7849, 0.7527], ["Ti", 0.329, 0.3845, 0.5454], ["Ti", 0.5968, 0.8749, 0.8708], ["O", 0.23, 0.166, 0.8587], ["O", 0.6584, 0.6385, 0.7539], ["O", 0.8139, 0.6809, 0.8895], ["O", 0.8657, 0.3475, 0.978], ["O", 0.5458, 0.6683, 0.6733], ["O", 0.1928, 0.5895, 0.8013], ["O", 0.0399, 0.3645, 0.7375], ["Ti", 0.7316, 0.5829, 0.8441], ["Ti", 0.0427, 0.6208, 0.811], ["O", 0.1903, 0.3087, 0.6579], ["O", 0.8569, 0.4973, 0.7284], ["Ti", 0.1924, 0.1583, 0.6407], ["Ti", 0.6904, 0.0844, 0.8223], ["O", 0.7137, 0.0276, 0.7172], ["Ti", 0.9414, 0.0133, 0.8366], ["Ti", 0.1784, 0.7968, 0.8659], ["O", 0.4618, 0.0104, 0.7262], ["O", 0.1582, 0.3649, 0.5155], ["O", 0.0864, 0.907, 0.5262], ["O", 0.2572, 0.9275, 0.8499], ["O", 0.8089, 0.6651, 0.6863], ["O", 0.1012, 0.7918, 0.8109], ["O", 0.3993, 0.346, 0.9785], ["O", 0.7399, 0.4287, 0.5575], ["Ti", 0.2756, 0.6814, 0.9522], ["O", 0.8191, 0.4681, 0.8719], ["O", 0.7795, 0.8144, 0.7548], ["O", 0.4669, 0.881, 0.5865], ["Ti", 0.8582, 0.3245, 0.7379], ["O", 0.2059, 0.7837, 0.7284], ["O", 0.6422, 0.0679, 0.4812], ["O", 0.7801, 0.2324, 0.5147], ["O", 0.988, 0.458, 0.6527], ["Ti", 0.7521, 0.077, 0.5199], ["O", 0.5873, 0.6142, 0.587], ["O", 0.922, 0.1765, 0.7345], ["O", 0.2589, 0.3699, 0.8126], ["O", 0.384, 0.4815, 0.8848], ["O", 0.2112, 0.3034, 0.9205], ["Ti", 0.6961, 0.6769, 0.9299], ["O", 0.366, 0.854, 0.6752], ["O", 0.1187, 0.1016, 0.6865], ["O", 0.9013, 0.2943, 0.8972], ["O", 0.8641, 0.8974, 0.6782], ["Ti", 0.12, 0.5203, 0.5332], ["Ti", 0.3311, 0.3933, 0.9272], ["O", 0.6926, 0.3383, 0.7438], ["O", 0.4745, 0.3474, 0.8061], ["Ti", 0.6431, 0.3601, 0.6898], ["O", 0.8957, 0.4034, 0.4775], ["Ti", 0.6316, 0.7995, 0.781], ["Ti", 0.1572, 0.1535, 0.9151], ["O", 0.6328, 0.6764, 0.9858], ["O", 0.5743, 0.2254, 0.6807], ["O", 0.2524, 0.5112, 0.5628], ["Ti", 0.117, 0.2197, 0.5478], ["Ti", 0.3679, 0.2569, 0.836], ["Ti", 0.059, 0.1079, 0.7382], ["O", 0.6336, 0.1607, 0.7806], ["O", 0.9745, 0.2777, 0.5583], ["O", 0.2623, 0.5167, 0.9545], ["O", 0.8349, 0.0168, 0.7909], ["O", 0.7683, 0.5359, 0.9497], ["Ti", 0.8814, 0.776, 0.6478], ["Ti", 0.8361, 0.9503, 0.7344], ["Ti", 0.6008, 0.494, 0.5513], ["Ti", 0.5202, 0.6045, 0.7252], ["O", 0.0801, 0.6753, 0.5542], ["O", 0.8113, 0.3394, 0.6814], ["Ti", 0.9052, 0.1407, 0.9124], ["Ti", 0.1251, 0.8789, 0.7658], ["O", 0.9677, 0.4986, 0.5498], ["Ti", 0.8223, 0.6413, 0.7487], ["Ti", 0.5791, 0.077, 0.6977], ["O", 0.8378, 0.6146, 0.6146], ["Ti", 0.7965, 0.3918, 0.9282], ["O", 0.0198, 0.4619, 0.8168], ["O", 0.6635, 0.83, 0.9197], ["O", 0.4399, 0.6495, 0.9458], ["O", 0.6551, 0.4768, 0.8168], ["O", 0.6946, 0.0118, 0.5688], ["Ti", 0.1033, 0.4101, 0.6854], ["O", 0.1058, 0.573, 0.4784], ["Ti", 0.6271, 0.3236, 0.8014], ["O", 0.382, 0.1298, 0.8079], ["Ti", 0.335, 0.5239, 0.8007], ["O", 0.3209, 0.0689, 0.6357], ["Ti", 0.911, 0.6504, 0.5645], ["O", 0.6006, 0.0431, 0.8785], ["O", 0.0267, 0.7265, 0.6644], ["O", 0.2763, 0.6975, 0.8949], ["O", 0.5767, 0.7779, 0.5156], ["O", 0.8295, 0.1063, 0.8596], ["Ti", 0.3464, 0.9219, 0.6255], ["O", 0.6065, 0.6036, 0.8907], ["O", 0.6901, 0.488, 0.651], ["O", 0.3547, 0.8129, 0.9807], ["O", 0.3732, 0.3928, 0.486], ["O", 0.9431, 0.8055, 0.5918], ["O", 0.0072, 0.9473, 0.7357], ["O", 0.1685, 0.1936, 0.7657], ["O", 0.5381, 0.4605, 0.7087], ["O", 0.1756, 0.5413, 0.6972], ["Ti", 0.5819, 0.1936, 0.9033], ["Ti", 0.2426, 0.0529, 0.8188], ["Ti", 0.4452, 0.6347, 0.8844], ["O", 0.3184, 0.7411, 0.5159], ["O", 0.095, 0.8455, 0.906], ["O", 0.1083, 0.133, 0.5002], ["O", 0.0271, 0.2533, 0.8268], ["O", 0.0007, 0.6709, 0.7505], ["Ti", 0.9441, 0.7683, 0.898], ["O", 0.4407, 0.2505, 0.8909], ["O", 0.2395, 0.0618, 0.9445], ["O", 0.4799, 0.4041, 0.5619], ["Ti", 0.3783, 0.8838, 0.7307], ["O", 0.5813, 0.5391, 0.4959], ["O", 0.4248, 0.9528, 0.4967], ["Ti", 0.4401, 0.8281, 0.528], ["O", 0.8157, 0.6816, 0.525], ["O", 0.2188, 0.8639, 0.6029], ["Ti", 0.8676, 0.3642, 0.534], ["O", 0.1074, 0.1287, 0.5956], ["O", 0.0298, 0.071, 0.886], ["O", 0.8021, 0.0791, 0.9446], ["O", 0.2629, 0.9588, 0.7648], ["Ti", 0.8449, 0.5048, 0.6667], ["O", 0.5668, 0.1498, 0.9649], ["O", 0.5732, 0.9988, 0.648], ["O", 0.1426, 0.6924, 0.9797], ["O", 0.4215, 0.6256, 0.8276], ["O", 0.7071, 0.7995, 0.6234], ["Ti", 0.6569, 0.6447, 0.6353], ["O", 0.9209, 0.774, 0.9549]]}, "structure_after_r2scan": {"lattice_angstrom": [[11.771, 0.0, 0.0], [0.0, 11.771, 0.0], [0.0, 0.0, 31.94]], "sites_fractional": [["Al", 0.0337, 0.0035, 0.4896], ["In", 0.2426, 0.2719, 0.458], ["Al", 0.9932, 0.4959, 0.4511], ["In", 0.2311, 0.724, 0.461], ["Al", 0.5239, 0.0078, 0.4591], ["In", 0.7763, 0.2632, 0.4472], ["Al", 0.48, 0.474, 0.4628], ["In", 0.7029, 0.7131, 0.4752], ["As", 0.1081, 0.372, 0.4067], ["As", 0.3858, 0.1308, 0.4184], ["As", 0.1052, 0.8769, 0.4237], ["As", 0.3865, 0.6187, 0.4165], ["As", 0.6084, 0.3705, 0.4141], ["As", 0.906, 0.1153, 0.4144], ["As", 0.6169, 0.8602, 0.4157], ["As", 0.8691, 0.6362, 0.4184], ["Al", 0.9935, 0.2422, 0.3653], ["In", 0.2471, 0.9967, 0.3731], ["Al", 0.9949, 0.7539, 0.3717], ["In", 0.2528, 0.5019, 0.3673], ["Al", 0.4964, 0.2464, 0.3678], ["In", 0.7527, 0.9986, 0.3715], ["Al", 0.4985, 0.7469, 0.3689], ["In", 0.7488, 0.5023, 0.3693], ["As", 0.1142, 0.125, 0.3225], ["As", 0.3858, 0.375, 0.3225], ["As", 0.1142, 0.625, 0.3225], ["As", 0.3858, 0.875, 0.3225], ["As", 0.6142, 0.125, 0.3225], ["As", 0.8858, 0.375, 0.3225], ["As", 0.6142, 0.625, 0.3225], ["As", 0.8858, 0.875, 0.3225], ["Al", 0.0, 0.0, 0.2764], ["In", 0.25, 0.25, 0.2764], ["Al", 0.0, 0.5, 0.2764], ["In", 0.25, 0.75, 0.2764], ["Al", 0.5, 0.0, 0.2764], ["In", 0.75, 0.25, 0.2764], ["Al", 0.5, 0.5, 0.2764], ["In", 0.75, 0.75, 0.2764], ["As", 0.1142, 0.375, 0.2303], ["As", 0.3858, 0.125, 0.2303], ["As", 0.1142, 0.875, 0.2303], ["As", 0.3858, 0.625, 0.2303], ["As", 0.6142, 0.375, 0.2303], ["As", 0.8858, 0.125, 0.2303], ["As", 0.6142, 0.875, 0.2303], ["As", 0.8858, 0.625, 0.2303], ["Al", 0.0, 0.25, 0.1843], ["In", 0.25, 0.0, 0.1843], ["Al", 0.0, 0.75, 0.1843], ["In", 0.25, 0.5, 0.1843], ["Al", 0.5, 0.25, 0.1843], ["In", 0.75, 0.0, 0.1843], ["Al", 0.5, 0.75, 0.1843], ["In", 0.75, 0.5, 0.1843], ["As", 0.1142, 0.125, 0.1382], ["As", 0.3858, 0.375, 0.1382], ["As", 0.1142, 0.625, 0.1382], ["As", 0.3858, 0.875, 0.1382], ["As", 0.6142, 0.125, 0.1382], ["As", 0.8858, 0.375, 0.1382], ["As", 0.6142, 0.625, 0.1382], ["As", 0.8858, 0.875, 0.1382], ["Al", 0.9958, 0.0042, 0.0911], ["In", 0.2508, 0.2436, 0.0917], ["Al", 0.0014, 0.4997, 0.0926], ["In", 0.2456, 0.7533, 0.0905], ["Al", 0.5016, 0.0007, 0.0912], ["In", 0.7519, 0.2494, 0.0921], ["Al", 0.5025, 0.4969, 0.0939], ["In", 0.7454, 0.7618, 0.0891], ["As", 0.1079, 0.3652, 0.0454], ["As", 0.3891, 0.1222, 0.0442], ["As", 0.1114, 0.8854, 0.0435], ["As", 0.3952, 0.6251, 0.0491], ["As", 0.6115, 0.3729, 0.0462], ["As", 0.8785, 0.1232, 0.0437], ["As", 0.6036, 0.8826, 0.0389], ["As", 0.8988, 0.6357, 0.0482], ["Al", 0.9783, 0.2594, 0.9969], ["In", 0.2796, 0.9696, 0.9985], ["Al", 0.0177, 0.7452, 0.9964], ["In", 0.2803, 0.4655, 0.0132], ["Al", 0.4983, 0.2503, 0.997], ["In", 0.7109, 0.0419, 0.9938], ["Al", 0.4949, 0.7319, 0.9902], ["In", 0.7364, 0.5276, 0.0125], ["Ti", 0.0971, 0.8224, 0.5708], ["O", 0.64, 0.9419, 0.8114], ["O", 0.6743, 0.33, 0.9262], ["O", 0.9171, 0.8883, 0.8607], ["O", 0.6747, 0.2437, 0.8527], ["O", 0.0511, 0.6729, 0.8655], ["Ti", 0.9298, 0.3682, 0.8418], ["O", 0.0993, 0.0273, 0.8007], ["O", 0.8648, 0.6279, 0.8051], ["Ti", 0.1159, 0.678, 0.7057], ["O", 0.8886, 0.0076, 0.5032], ["O", 0.0402, 0.1871, 0.9539], ["O", 0.4024, 0.5589, 0.7572], ["O", 0.488, 0.8144, 0.8819], ["O", 0.6672, 0.744, 0.8324], ["O", 0.2685, 0.2568, 0.5725], ["Ti", 0.1336, 0.3331, 0.7913], ["Ti", 0.6272, 0.9124, 0.6009], ["O", 0.8446, 0.3296, 0.7978], ["O", 0.503, 0.7966, 0.7531], ["Ti", 0.3311, 0.3815, 0.5466], ["Ti", 0.6153, 0.8817, 0.8724], ["O", 0.2468, 0.164, 0.8588], ["O", 0.67, 0.6436, 0.7554], ["O", 0.8297, 0.6833, 0.8881], ["O", 0.8751, 0.3509, 0.9776], ["O", 0.5551, 0.6656, 0.6756], ["O", 0.2067, 0.5972, 0.8048], ["O", 0.0555, 0.3742, 0.7372], ["Ti", 0.7444, 0.5894, 0.8445], ["Ti", 0.0534, 0.627, 0.8101], ["O", 0.2026, 0.3172, 0.6554], ["O", 0.8644, 0.5015, 0.7285], ["Ti", 0.2077, 0.168, 0.6356], ["Ti", 0.7099, 0.0891, 0.8253], ["O", 0.7357, 0.0421, 0.7154], ["Ti", 0.9608, 0.0175, 0.8358], ["Ti", 0.1879, 0.798, 0.8647], ["O", 0.486, 0.0229, 0.724], ["O", 0.1618, 0.361, 0.5163], ["O", 0.0919, 0.9049, 0.5257], ["O", 0.2719, 0.9247, 0.8481], ["O", 0.8171, 0.6679, 0.686], ["O", 0.109, 0.7977, 0.8087], ["O", 0.407, 0.3531, 0.9753], ["O", 0.7411, 0.4278, 0.5565], ["Ti", 0.2804, 0.6863, 0.9516], ["O", 0.8336, 0.4727, 0.8715], ["O", 0.79, 0.8211, 0.7539], ["O", 0.47, 0.8805, 0.5867], ["Ti", 0.8754, 0.3296, 0.7377], ["O", 0.2096, 0.7863, 0.7262], ["O", 0.6498, 0.0697, 0.478], ["O", 0.7837, 0.2296, 0.5148], ["O", 0.0027, 0.469, 0.6543], ["Ti", 0.7583, 0.0733, 0.5176], ["O", 0.5899, 0.611, 0.5885], ["O", 0.9417, 0.1844, 0.7333], ["O", 0.2762, 0.3731, 0.8137], ["O", 0.392, 0.4922, 0.8777], ["O", 0.2268, 0.3091, 0.9173], ["Ti", 0.7146, 0.6845, 0.931], ["O", 0.3788, 0.8624, 0.6755], ["O", 0.1403, 0.1121, 0.6843], ["O", 0.9152, 0.2999, 0.8972], ["O", 0.8754, 0.8977, 0.6781], ["Ti", 0.1238, 0.5182, 0.5327], ["Ti", 0.3439, 0.4012, 0.9233], ["O", 0.7106, 0.3339, 0.7433], ["O", 0.4968, 0.3412, 0.8069], ["Ti", 0.6599, 0.3612, 0.6899], ["O", 0.8973, 0.4008, 0.4771], ["Ti", 0.6453, 0.8062, 0.7819], ["Ti", 0.1715, 0.1581, 0.9146], ["O", 0.6385, 0.678, 0.9836], ["O", 0.5921, 0.229, 0.676], ["O", 0.2599, 0.5117, 0.5611], ["Ti", 0.1168, 0.218, 0.5484], ["Ti", 0.3851, 0.2592, 0.8349], ["Ti", 0.0791, 0.1156, 0.7355], ["O", 0.6557, 0.164, 0.7831], ["O", 0.9757, 0.276, 0.5583], ["O", 0.2684, 0.5197, 0.9502], ["O", 0.8547, 0.0184, 0.7904], ["O", 0.787, 0.5438, 0.9499], ["Ti", 0.8889, 0.7771, 0.6472], ["Ti", 0.8524, 0.9565, 0.7341], ["Ti", 0.601, 0.4921, 0.5517], ["Ti", 0.5328, 0.6016, 0.7281], ["O", 0.0849, 0.6734, 0.5537], ["O", 0.8271, 0.3437, 0.6807], ["Ti", 0.9205, 0.1467, 0.9126], ["Ti", 0.1402, 0.8837, 0.7638], ["O", 0.9717, 0.4966, 0.5495], ["Ti", 0.8328, 0.6458, 0.7485], ["Ti", 0.602, 0.0817, 0.693], ["O", 0.8438, 0.613, 0.6146], ["Ti", 0.8098, 0.3989, 0.928], ["O", 0.0328, 0.4684, 0.816], ["O", 0.6908, 0.8394, 0.9196], ["O", 0.4445, 0.6478, 0.946], ["O", 0.6709, 0.4808, 0.817], ["O", 0.7, 0.0026, 0.5652], ["Ti", 0.1199, 0.4166, 0.6852], ["O", 0.1088, 0.568, 0.4782], ["Ti", 0.6491, 0.3244, 0.8026], ["O", 0.3972, 0.1302, 0.8069], ["Ti", 0.3491, 0.5354, 0.8092], ["O", 0.3321, 0.0706, 0.6315], ["Ti", 0.9158, 0.6479, 0.5641], ["O", 0.6184, 0.0506, 0.879], ["O", 0.0344, 0.7258, 0.6621], ["O", 0.2876, 0.7037, 0.8943], ["O", 0.5835, 0.7782, 0.5173], ["O", 0.8509, 0.1138, 0.8581], ["Ti", 0.3493, 0.9216, 0.6246], ["O", 0.6206, 0.6116, 0.8926], ["O", 0.7001, 0.4883, 0.6515], ["O", 0.3607, 0.8143, 0.9792], ["O", 0.3739, 0.3876, 0.4871], ["O", 0.9471, 0.8052, 0.5905], ["O", 0.0227, 0.9552, 0.734], ["O", 0.1837, 0.2021, 0.7648], ["O", 0.5551, 0.4595, 0.7116], ["O", 0.1939, 0.5466, 0.6966], ["Ti", 0.5972, 0.2029, 0.9046], ["Ti", 0.2595, 0.0536, 0.8188], ["Ti", 0.4599, 0.647, 0.8853], ["O", 0.3238, 0.7443, 0.5153], ["O", 0.1082, 0.8491, 0.9055], ["O", 0.1137, 0.1309, 0.5004], ["O", 0.0462, 0.2611, 0.8277], ["O", 0.0108, 0.6705, 0.7493], ["Ti", 0.9555, 0.7746, 0.8981], ["O", 0.4565, 0.2595, 0.89], ["O", 0.2515, 0.0662, 0.9442], ["O", 0.482, 0.4001, 0.5625], ["Ti", 0.4009, 0.8989, 0.7299], ["O", 0.58, 0.5377, 0.497], ["O", 0.434, 0.956, 0.4974], ["Ti", 0.4455, 0.8296, 0.5278], ["O", 0.8205, 0.6792, 0.5249], ["O", 0.2203, 0.8622, 0.6038], ["Ti", 0.8688, 0.3625, 0.5331], ["O", 0.1095, 0.1261, 0.596], ["O", 0.0461, 0.0759, 0.8858], ["O", 0.8098, 0.0908, 0.9429], ["O", 0.2797, 0.963, 0.7623], ["Ti", 0.8566, 0.5086, 0.6665], ["O", 0.5766, 0.1574, 0.964], ["O", 0.5947, 0.9989, 0.645], ["O", 0.146, 0.6896, 0.9786], ["O", 0.4322, 0.653, 0.8291], ["O", 0.7145, 0.7962, 0.6225], ["Ti", 0.6624, 0.6434, 0.636], ["O", 0.9275, 0.7774, 0.9546]]}, "definitions": "The barrier for holes is the channel's valence edge less the insulator's, and that for electrons is the insulator's conduction edge less the channel's. By our own rule, the glass's valence edge passes over one filled level for every 20 anions, which in oxides usually puts it 0.2 to 0.7 eV under the highest, and with nitrogen can put it further. Its conduction edge passes over up to as many empty levels that are spread over fewer than ten atoms.", "run_times": ["r²SCAN and HSE06 on the channel's crystal in our DFT code (8 atoms): 322 s on 16 vCPUs (Intel Xeon).", "melt, quench and vibrations of the glass with PET-MAD, 6 runs (105 atoms): 1,273 to 3,228 s each on 4 vCPUs (AMD EPYC, Intel Xeon).", "r²SCAN relaxation of the glass in our DFT code, 6 runs (105 atoms): 143 to 1,404 s each on 16 vCPUs (AMD EPYC, Intel Xeon).", "levels of the glass in our DFT code, once with HSE06 and twice with dielectric-dependent PBE0, 6 runs (105 atoms): 282 to 732 s each on 16 vCPUs (AMD EPYC).", "melt and quench of the insulator on the channel with PET-MAD, 10 runs (244 atoms): 1,185 to 1,393 s each on 16 vCPUs (AMD EPYC).", "r²SCAN relaxation of the stack in our DFT code, 10 runs (244 atoms): 188 to 841 s each on 16 vCPUs (AMD EPYC, Intel Xeon)."]}